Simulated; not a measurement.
{"title": "HBr turning SH into H₂S, on zinc-blende ZnS(110), with one H₂S for each top Zn, a third of them split into SH and H", "sort": "an anion's removal by an acid", "process": "chemical etching, by neutral molecules or atoms in a vacuum, with no ions, light or solvent", "equation": "*Zn + *SH + HBr(g) → *Zn–Br + H₂S(g)", "notation": "A star marks an atom that is bound to the rest of the solid, a dot a dangling bond, and (g) one molecule or atom in the gas.", "surface": "zinc-blende ZnS(110), with one H₂S for each top Zn, a third of them split into SH and H.", "molecules": ["HBr, hydrogen bromide"], "series": [{"series": "A molecule parts over two of the surface's atoms (the proton's relay: none; the surface: zinc-blende ZnS(110), with one H₂S for each top Zn, a third of them split into SH and H; the atoms to which its halves are drawn: Zn and SH)", "what_changes": "the etchant", "here": "HBr"}], "method": {"slab": "The slab was cut from the bulk crystal, with 5 atomic layers and a bare, relaxed back. The lowest 2 are held. The top's arrangement is the lowest in DFT of several that annealing with the learned potential PET-MAD-S proposed. For this record DFT relaxed all but the 24 held atoms of the slab's 78 (Zn₃₀H₁₂S₃₆), in a periodic cell of 11.39 by 10.74 Å at 90° (1.22 nm²) that is 25 Å high.", "dft": "Plane-wave PAW DFT, with a cutoff of 510 eV (around which the plane waves fade out), a 2×2 mesh of k-points shifted from Γ by 0.5 and 0.5 of a step, Gaussian smearing of 0.01 eV and a dipole correction. Each gas is one molecule in a box, at the same cutoff. Structures were converged on r²SCAN+rVV10's own forces, to 0.03 eV/Å unless a doubt says otherwise, by our optimiser, in which a learned potential only chooses the next point. Each energy is then a single point with a search for lower electronic states, magnetic ones included. The values in HSE06-D3(BJ), rev-vdW-DF2, RPBE and ωB97M-V are such single points on r²SCAN+rVV10's structures, and not those methods' own minima or saddles. RPBE has no dispersion term, so can put a state that dispersion binds, as it does a large adsorbed molecule, far too high.", "search": "Paths were searched with the potential PET-MAD (PET-MAD-S 1.6, learned from r²SCAN without spin), with D3(BJ) added. From 8 choices of reacting atoms it relaxed 99 poses with the bonds half made, tried to climb from 10 of them to saddles, and drove the bonds from 10 other starts, and found 12 paths, repeats included. The choices were of these sorts: over two bonded atoms; over two atoms that aren't bonded. 4 of the lowest paths were then tried in DFT. The record gives one that runs downhill from the gas if there is one, and otherwise the lowest, preferring those without side reactions. Each saddle has a negative curvature in DFT, and was followed down on both sides. A lower path, or another reaction altogether, may exist. Any barrier between the gas and the path's start wasn't searched for in DFT. Beside those counts, a second search from 26 new starts, with another learned potential, offered DFT two further paths. The lowest product was also sought by a second search, from new starts.", "zero_point_terms": "They are harmonic, from the vibrations of 16 atoms at and around the reacting bonds, with all the others held.", "warnings": "The optimiser's points go through the program's interface for dynamics, which can warn of a trajectory's energy whenever the search jumps to an unrelated structure. A real change of electronic state at a given structure shows against its single point, and is then listed as a doubt."}, "known_errors": ["This sort of step hasn't been checked against measurements. Where 17 saddles from the same search were set against experiments, mostly for small molecules on silicon and metals, r²SCAN+rVV10's energy from the gas was off by 0.38 eV on average (70% of their mean size), and too low in 16.", "In a random 44 steps with a whole barrier, a harder search from another seed moved that by a mean 0.04 eV (3%), and lowered no highest saddle by over 0.05 eV, but in two it found only a barrier 0.3 or 0.5 eV (5 or 48%) higher. Of eight with a partial or stray path, it lowered one by 1.05 eV (75% of those barriers' mean). Of 11 with no barrier, it gave a saddle in one. ", "Energies are electronic ones, extrapolated to no smearing, with no zero-point, thermal or entropy terms and no spin–orbit coupling. They hold for this slab and coverage, and the slab's size wasn't varied for this case."], "doubts": ["Some of these results are doubtful; see the notes after them."], "reacting_bonds": {"mechanism_searched": "The molecule's Br goes to Zn. Its H goes to SH, which leaves as H₂S.", "site_and_mechanism": "over two atoms that aren't bonded", "bonds_to_form": ["Zn49–Br79", "S63–H80"], "bonds_to_break": ["Br79–H80"], "bonds_free_to_break_or_stay": ["S63–Zn50"]}, "outcome": "One saddle was found on the path. The path's end is barely a minimum, and would hardly last. Once what leaves is taken away, Br79 moves by 2.9 Å and bonds to Zn50. No path with both motions was calculated, and one may rise higher.", "values": [{"quantity": "barrier, for a part of the step", "definition": "The energy of the saddle less that of intermediate 1.", "eV": {"r²SCAN+rVV10": 0.39, "HSE06-D3(BJ)": 0.41, "rev-vdW-DF2": 0.38, "RPBE": 0.43, "ωB97M-V": 0.26}, "agreement": "The slab's 4 methods with dispersion span 0.15 eV, or 38% of r²SCAN+rVV10's value.", "zero_point_term_to_add_eV": {"r²SCAN+rVV10": 0.01}}, {"quantity": "saddle's energy from the gas, for a part of the step", "definition": "The energy of the saddle less that of the reactants apart. It's negative where the saddle lies below the gas's level.", "eV": {"r²SCAN+rVV10": -0.12, "HSE06-D3(BJ)": -0.14, "rev-vdW-DF2": -0.09, "RPBE": 0.44, "ωB97M-V": -0.05}, "agreement": "The slab's 4 methods with dispersion agree on the sign, and span 0.09 eV, or 75% of r²SCAN+rVV10's value. RPBE, without dispersion, has the opposite sign to r²SCAN+rVV10.", "zero_point_term_to_add_eV": {"r²SCAN+rVV10": 0.07}}, {"quantity": "reverse barrier, for a part of the step", "definition": "The energy of the saddle less that of the path's end.", "eV": {"r²SCAN+rVV10": 0.01, "HSE06-D3(BJ)": 0.0, "rev-vdW-DF2": 0.0, "RPBE": 0.03, "ωB97M-V": 0.03}, "agreement": "The slab's 4 methods with dispersion span 0.03 eV.", "zero_point_term_to_add_eV": {"r²SCAN+rVV10": -0.01}}, {"quantity": "adsorption energy", "definition": "The energy of the path's start less that of the reactants apart. It's negative where the gas binds, before it reacts. Only places near the reacting sites were searched.", "eV": {"r²SCAN+rVV10": -0.4, "HSE06-D3(BJ)": -0.41, "rev-vdW-DF2": -0.35, "RPBE": 0.05, "ωB97M-V": -0.28}, "agreement": "The slab's 4 methods with dispersion agree on the sign, and span 0.13 eV, or 32% of r²SCAN+rVV10's value. RPBE, without dispersion, has the opposite sign to r²SCAN+rVV10.", "zero_point_term_to_add_eV": {"r²SCAN+rVV10": 0.02}}, {"quantity": "reaction energy", "definition": "The energy of the products apart less that of the reactants apart. It's negative where the step releases energy. The surface after was relaxed from this path's end, and may not be in its lowest form.", "eV": {"r²SCAN+rVV10": -0.57, "HSE06-D3(BJ)": -0.57, "rev-vdW-DF2": -0.52, "RPBE": -0.56, "ωB97M-V": -0.61}, "agreement": "The slab's 4 methods with dispersion agree on the sign, and span 0.09 eV, or 16% of r²SCAN+rVV10's value. RPBE, without dispersion, has the same sign as r²SCAN+rVV10.", "zero_point_term_to_add_eV": {"r²SCAN+rVV10": 0.01}}, {"quantity": "reaction energy to the lowest product found", "definition": "The same equation's energy, to the lowest product of a separate search over sites and conformers, which a learned potential proposed and DFT relaxed. No path to that product was calculated. This case's series take this value. Its route or site: over two bonded atoms. In it Zn49 is bonded to S56, S43, Br79 and S60; Br79 is bonded to Zn49.", "eV": {"r²SCAN+rVV10": -0.59, "HSE06-D3(BJ)": -0.59, "rev-vdW-DF2": -0.53, "RPBE": -0.54, "ωB97M-V": -0.63}, "agreement": "The slab's 4 methods with dispersion agree on the sign, and span 0.10 eV, or 17% of r²SCAN+rVV10's value. RPBE, without dispersion, has the same sign as r²SCAN+rVV10."}, {"quantity": "reaction energy before anything leaves", "definition": "The energy of the path's end less that of the reactants apart.", "eV": {"r²SCAN+rVV10": -0.13, "HSE06-D3(BJ)": -0.14, "rev-vdW-DF2": -0.09, "RPBE": 0.41, "ωB97M-V": -0.08}, "agreement": "The slab's 4 methods with dispersion agree on the sign, and span 0.06 eV, or 46% of r²SCAN+rVV10's value. RPBE, without dispersion, has the opposite sign to r²SCAN+rVV10.", "zero_point_term_to_add_eV": {"r²SCAN+rVV10": 0.07}}, {"quantity": "desorption energy of what leaves", "definition": "The energy of the products apart less that of the path's end. It includes the surface's relaxation afterwards, and no barrier to it was searched for.", "eV": {"r²SCAN+rVV10": -0.44, "HSE06-D3(BJ)": -0.43, "rev-vdW-DF2": -0.43, "RPBE": -0.97, "ωB97M-V": -0.53}, "agreement": "The slab's 4 methods with dispersion agree on the sign, and span 0.10 eV, or 23% of r²SCAN+rVV10's value. RPBE, without dispersion, has the same sign as r²SCAN+rVV10.", "zero_point_term_to_add_eV": {"r²SCAN+rVV10": -0.07}}], "notes": ["The search met a form of the surface 0.06 eV below the one that it began from, and energies count from the lower. A state that doesn't share that form may be too high by about as much.", "Where two minima follow each other on the path, the saddle between them wasn't located. They can differ in conformation or in bonding.", "No rate is given, since the barrier or the vibrations that were calculated don't support one."], "states": {"about": "All of these are r²SCAN+rVV10's, unless a key names another method. An atom's number is its place in the cell, and a bonded neighbour is any atom within about 1.3 times the sum of the covalent radii, which at a saddle can be a mere contact. Energies count from the surface before the step, with any arriving gas far away. An imaginary wavenumber is from DFT's curvature along a direction that the optimiser's model gave, so its size is a lower limit. Stiff vibrations are the harmonic ones above 1300 cm⁻¹, of the atoms around the reacting bonds alone. A slab's gap and edges are those of the whole thin slab at its k-points, surface states and underside included, so they aren't the material's own. Those points omit Γ, so they can overstate even the slab's gap, and serve only to compare states. Where a molecule has no bound empty level, its LUMO is a state of its box. The dipole is the whole cell's, and is positive where its positive end is on top.", "in_order": [{"state": "the surface before the step", "is": "a minimum", "lengths_Å": {"S63–Zn50": 2.27}, "stiff_vibrations_per_cm": [2568, 2580, 2582, 2662], "bonded_neighbours_Å": {"Zn49": "S61 2.28, S56 2.29, S43 2.33, S60 2.46", "Zn50": "S63 2.27, S59 2.29, S44 2.34, S55 2.46", "S63": "H64 1.35, Zn50 2.27"}, "bader_charges_e": {"Zn49": 0.95, "Zn50": 0.95, "S63": -0.52}, "gap_eV": {"r²SCAN+rVV10": 3.69, "HSE06-D3(BJ)": 4.39}, "band_edges_from_the_vacuum_eV": {"r²SCAN+rVV10": {"highest_filled": -5.94, "lowest_empty": -2.25}, "HSE06-D3(BJ)": {"highest_filled": -6.4, "lowest_empty": -2.01}}, "dipole_e_Å": 0.39}, {"state": "the arriving gas", "is": "a molecule of HBr", "lengths_Å": {"Br79–H80": 1.42}, "stiff_vibrations_per_cm": [2637], "bonded_neighbours_Å": {"Br79": "H80 1.42", "H80": "Br79 1.42"}, "bader_charges_e": {"Br79": -0.13, "H80": 0.13}, "homo_lumo_gap_eV": {"r²SCAN+rVV10": 6.8, "HSE06-D3(BJ)": 7.31}}, {"state": "the path's start", "is": "a minimum", "energy_eV": -0.4, "lengths_Å": {"Zn49–Br79": 4.5, "S63–H80": 1.84, "Br79–H80": 1.56, "S63–Zn50": 2.32}, "stiff_vibrations_per_cm": [2526, 2585, 2624, 2651], "bonded_neighbours_Å": {"Zn49": "S61 2.28, S56 2.30, S43 2.33, S60 2.45", "Zn50": "S59 2.26, S63 2.32, S44 2.33, S55 2.46", "S63": "H64 1.35, Zn50 2.32", "Br79": "H80 1.56", "H80": "Br79 1.56"}, "bader_charges_e": {"Zn49": 0.95, "Zn50": 0.95, "S63": -0.49, "Br79": -0.41, "H80": 0.25, "sum over the atoms from the gas": -0.16}, "gap_eV": {"r²SCAN+rVV10": 3.69, "HSE06-D3(BJ)": 4.39}, "dipole_e_Å": 0.24}, {"state": "intermediate 1", "is": "a minimum", "energy_eV": -0.52, "lengths_Å": {"Zn49–Br79": 4.32, "S63–H80": 1.41, "Br79–H80": 2.1, "S63–Zn50": 2.4}, "stiff_vibrations_per_cm": [1915, 2269, 2379, 2550, 2654], "bonded_neighbours_Å": {"Zn49": "S61 2.28, S56 2.31, S43 2.34, S60 2.42", "Zn50": "S59 2.23, S44 2.30, S63 2.40, S55 2.42", "S63": "H64 1.37, H80 1.41, Zn50 2.40", "Br79": "none", "H80": "S63 1.41"}, "bader_charges_e": {"Zn49": 0.95, "Zn50": 0.95, "S63": -0.26, "Br79": -0.61, "H80": 0.18}, "gap_eV": {"r²SCAN+rVV10": 3.68, "HSE06-D3(BJ)": 4.38}, "dipole_e_Å": 0.16}, {"state": "the saddle", "is": "a saddle", "energy_eV": -0.12, "lengths_Å": {"Zn49–Br79": 2.77, "S63–H80": 1.4, "Br79–H80": 2.14, "S63–Zn50": 2.41}, "angles_deg": {"H80–Br79–Zn49": 91, "Br79–H80–S63": 157, "Zn50–S63–H80": 116}, "imaginary_wavenumber_per_cm": 48, "stiff_vibrations_per_cm": [2054, 2371, 2467, 2661, 2668], "bonded_neighbours_Å": {"Zn49": "S61 2.27, S56 2.31, S60 2.42, Br79 2.77", "Zn50": "S59 2.23, S44 2.30, S55 2.40, S63 2.41", "S63": "H64 1.37, H80 1.40, Zn50 2.41", "Br79": "Zn49 2.77", "H80": "S63 1.40"}, "bader_charges_e": {"Zn49": 0.99, "Zn50": 0.95, "S63": -0.23, "Br79": -0.64, "H80": 0.16}, "gap_eV": {"r²SCAN+rVV10": 3.66, "HSE06-D3(BJ)": 4.36}, "dipole_e_Å": 0.37, "other_bonds_since_the_reactants": "S43–Zn49 parted"}, {"state": "the path's end", "is": "a minimum", "energy_eV": -0.13, "lengths_Å": {"Zn49–Br79": 2.58, "S63–H80": 1.38, "Br79–H80": 2.21, "S63–Zn50": 2.42}, "stiff_vibrations_per_cm": [2183, 2357, 2470, 2670, 2675], "bonded_neighbours_Å": {"Zn49": "S61 2.28, S56 2.32, S60 2.45, Br79 2.58", "Zn50": "S59 2.23, S44 2.29, S55 2.40, S63 2.42", "S63": "H64 1.37, H80 1.38, Zn50 2.42", "Br79": "Zn49 2.58", "H80": "S63 1.38"}, "bader_charges_e": {"Zn49": 0.99, "Zn50": 0.95, "S63": -0.21, "Br79": -0.63, "H80": 0.14}, "gap_eV": {"r²SCAN+rVV10": 3.65, "HSE06-D3(BJ)": 4.35}, "dipole_e_Å": 0.44, "other_bonds_since_the_reactants": "S43–Zn49 parted"}, {"state": "the surface after the step", "is": "a minimum", "lengths_Å": {"Zn49–Br79": 4.55}, "stiff_vibrations_per_cm": [2573, 2575, 2661], "bonded_neighbours_Å": {"Zn49": "S61 2.28, S56 2.29, S43 2.33, S60 2.45", "Zn50": "S59 2.27, S44 2.33, S55 2.42, Br79 2.40", "Br79": "Zn50 2.40"}, "bader_charges_e": {"Zn49": 0.95, "Zn50": 0.98, "Br79": -0.61}, "gap_eV": {"r²SCAN+rVV10": 3.69, "HSE06-D3(BJ)": 4.39}, "band_edges_from_the_vacuum_eV": {"r²SCAN+rVV10": {"highest_filled": -5.95, "lowest_empty": -2.27}, "HSE06-D3(BJ)": {"highest_filled": -6.41, "lowest_empty": -2.03}}, "dipole_e_Å": 0.38, "other_bonds_since_the_reactants": "Zn50–Br79 formed"}, {"state": "the leaving gas", "is": "a molecule of H₂S", "lengths_Å": {"S63–H80": 1.34}, "stiff_vibrations_per_cm": [2704, 2717], "bonded_neighbours_Å": {"S63": "H80 1.34, H64 1.34", "H80": "S63 1.34"}, "bader_charges_e": {"S63": 0.05, "H80": -0.03}, "homo_lumo_gap_eV": {"r²SCAN+rVV10": 6.18, "HSE06-D3(BJ)": 6.45}}]}, "structures": {"about": "Positions in Å of the reacting groups and the atoms that hold them, with the vacuum along +z. The minima and saddles are r²SCAN+rVV10's. The slab is periodic in its plane, so two bonded atoms may be printed a cell apart.", "the path's start": "S43 3.79 1.34 11.84; S44 3.80 -4.05 11.86; Zn49 4.02 0.10 13.81; Zn50 3.52 -5.34 13.78; S55 5.63 -6.59 13.56; S56 5.74 -1.43 13.82; S59 1.84 -6.84 13.87; S60 1.98 -1.22 13.55; S61 3.92 1.47 15.62; S63 3.85 -4.13 15.73; H64 4.47 -3.09 15.12; Br79 2.20 -1.74 17.49; H80 2.89 -2.89 16.69", "the saddle": "S43 3.79 1.24 12.00; S44 3.80 -4.03 11.83; Zn49 3.91 -0.30 14.54; Zn50 3.61 -5.44 13.63; S55 5.72 -6.58 13.53; S56 5.76 -1.54 13.93; S59 1.87 -6.83 13.84; S60 1.93 -1.23 13.49; S61 4.16 1.70 15.59; S63 4.21 -4.39 15.71; H64 4.93 -3.42 15.07; Br79 2.76 -1.43 16.80; H80 3.35 -3.39 16.16", "the path's end": "S43 3.78 1.24 11.99; S44 3.80 -4.03 11.83; Zn49 3.91 -0.44 14.76; Zn50 3.62 -5.47 13.61; S55 5.73 -6.59 13.52; S56 5.77 -1.57 13.96; S59 1.86 -6.83 13.83; S60 1.95 -1.24 13.52; S61 4.17 1.67 15.57; S63 4.24 -4.45 15.71; H64 4.95 -3.46 15.08; Br79 2.82 -1.46 16.87; H80 3.37 -3.48 16.19"}, "notes_on_the_results": {"doubts": ["Its whole H₂S molecules would probably leave at the temperatures of deposition.", "Br79–H80 parted between the path's start and intermediate 1, where no saddle was located, so the saddles given are those of other parts of the step.", "What leaves is still bonded at the path's end (Zn50–S63), yet its leaving costs little or nothing. The surface's rearrangement afterwards probably hides that cost, so the desorption energy and the largest rise may be far too low.", "One of the potential's lowest adsorbed complexes reacted as DFT relaxed it, by this step or another, so there may be a way with no barrier."]}, "run_times": ["search for the step's paths with the learned potential PET-MAD and D3(BJ) (80 atoms): 1,450 s on 16 vCPUs (AMD EPYC).", "starts for a second search with the learned potential PET-MAD and D3(BJ) (80 atoms): 119 s on 8 vCPUs (AMD EPYC).", "searches for saddles and their ends with a learned potential, and not DFT (80 atoms): 11 s on one shared H100.", "single points on a second search's paths with the learned potential PET-MAD and D3(BJ) (80 atoms): 118 s on 4 vCPUs (AMD EPYC).", "r²SCAN+rVV10 relaxation, with the learned potential PET-MAD choosing the steps, 11 runs (77 to 80 atoms): 35 to 412 s each on 16 vCPUs (AMD EPYC, AMD EPYC 9755, Intel Xeon, Intel Xeon 6975P-C).", "r²SCAN+rVV10 single point, with a search for lower electronic states, 15 runs (77 to 80 atoms): 68 to 208 s each on 16 vCPUs (AMD EPYC, Intel Xeon, Intel Xeon 6975P-C).", "r²SCAN+rVV10 relaxation of a molecule in the DFT code, with the learned potential PET-MAD choosing the steps, 2 runs (2 to 3 atoms): 11 to 37 s each on 8 vCPUs (AMD EPYC, Intel Xeon).", "r²SCAN+rVV10 single point of a molecule in the DFT code, with a search for lower electronic states, 2 runs (2 to 3 atoms): 13 to 37 s each on 8 vCPUs (AMD EPYC, Intel Xeon).", "r²SCAN+rVV10 search for saddles and their ends in the DFT code, with the learned potential PET-MAD choosing the steps (80 atoms): 1,594 s on 16 vCPUs (AMD EPYC).", "search for the lowest product with the learned potential PET-MAD and D3(BJ) (80 atoms): 300 s on 16 vCPUs (AMD EPYC).", "first guesses at the step's saddles with the learned potential PET-MAD and D3(BJ) (80 atoms): 169 s on 16 vCPUs (AMD EPYC).", "relaxations with a learned potential, and not DFT (77 atoms): 32 s on one shared H100.", "checks of the proposed structures with the learned potential PET-MAD and D3(BJ) (80 atoms): 26 s on 8 vCPUs (AMD EPYC).", "relaxations with the learned potential PET-MAD and D3(BJ) (77 atoms): 44 s on 8 vCPUs (AMD EPYC).", "rev-vdW-DF2 single point, with a search for lower electronic states, 3 runs (77 to 80 atoms): 86 to 146 s each on 16 vCPUs (AMD EPYC 9755, Intel Xeon).", "RPBE single point, with a search for lower electronic states, 3 runs (77 to 80 atoms): 45 to 108 s each on 16 vCPUs (AMD EPYC, Intel Xeon).", "HSE06-D3(BJ) single point, with a search for lower electronic states, 2 runs (77 to 78 atoms): 532 to 851 s each on 16 vCPUs (AMD EPYC, Intel Xeon).", "ωB97M-V single point, with a search for lower electronic states, 3 runs (77 to 80 atoms): 1,859 to 3,070 s each on 16 vCPUs (AMD EPYC, Intel Xeon).", "rev-vdW-DF2 single point of a molecule in the DFT code, with a search for lower electronic states, 2 runs (2 to 3 atoms): 11 to 24 s each on 8 vCPUs (AMD EPYC, AMD EPYC 9755).", "RPBE single point of a molecule in the DFT code, with a search for lower electronic states, 2 runs (2 to 3 atoms): 6 to 10 s each on 8 vCPUs (AMD EPYC, AMD EPYC 9755).", "HSE06-D3(BJ) single point of a molecule in the DFT code, with a search for lower electronic states, 2 runs (2 to 3 atoms): 15 to 45 s each on 8 vCPUs (AMD EPYC, Intel Xeon).", "ωB97M-V single point of a molecule in the DFT code, with a search for lower electronic states, 2 runs (2 to 3 atoms): 37 to 123 s each on 8 vCPUs (AMD EPYC, Intel Xeon).", "rev-vdW-DF2 single points on 4 structures in the DFT code, with a search for lower electronic states (80 atoms): 209 s on 16 vCPUs (AMD EPYC).", "RPBE single points on 4 structures in the DFT code, with a search for lower electronic states (80 atoms): 524 s on 16 vCPUs (Intel Xeon).", "HSE06-D3(BJ) single points on 4 structures in the DFT code, with a search for lower electronic states (80 atoms): 5,325 s on 16 vCPUs (Intel Xeon).", "ωB97M-V single points on 4 structures in the DFT code, with a search for lower electronic states (80 atoms): 10,409 s on 16 vCPUs (Intel Xeon 6975P-C).", "r²SCAN+rVV10 force constants by finite differences in the DFT code, 6 runs (77 to 80 atoms): 1,476 to 3,235 s each on 16 vCPUs (AMD EPYC 9755, Intel Xeon).", "r²SCAN+rVV10 force constants by finite differences in the DFT code, 2 runs (2 to 3 atoms): 19 to 74 s each on 8 vCPUs (AMD EPYC, AMD EPYC 9755).", "HSE06-D3(BJ) single point, with a search for lower electronic states (80 atoms): 20 s on one H100."]}